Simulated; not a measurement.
{"formula": "Mg3ZnO4", "space_group": "R-3m", "property": "lattice thermal conductivity", "of": {"temperature_K": 600}, "method": {"name": "the phonons' Boltzmann equation with three-phonon, four-phonon and isotope scattering, and wave-like tunnelling between branches, on forces from r²SCAN", "program": "The DFT code, phono3py 4.13 and FourPhonon 1.3, with our own scripts for the force constants", "known_error": "In our test of r²SCAN near 300 K on 44 crystals that are bonded in three dimensions, it lay typically 13% above single crystals' measured values and 50% above polycrystals', and one in ten was off by a factor of 2."}, "notes": ["Mg and Zn are ordered here on sites with like surroundings, over which a real sample may mix them at random. The conductivity is the ordered model's. Scattering by disorder is left out, so the disordered alloy's may be several times lower, above all where it mixes unlike masses.", "The conductivity is a mean over directions, for the perfect lattice as it is at 0 K, whether or not that survives to this temperature.", "The force constants were fitted to the forces in 108 randomly displaced supercells, with Born charges found by perturbation theory with r²SCAN.", "The strongest bonds set the cubic forces' share, which says little of a loosely held atom.", "The carriers' medians are weighted by the heat that each mode carries, and that of the free path needn't be the product of the other two. These medians follow whichever modes still carry the heat, so more scattering can raise them.", "Branches are counted from the lowest at each wavevector.", "The phonons' mesh has 1,521 wavevectors, and a listed mode's share of the heat is that of all its equivalent wavevectors together. The modes nearest Γ also stand for the longer waves that the mesh misses, so their shares, and those of the lowest frequencies, depend on the mesh. The four-phonon rates are sampled at random, so the lifetime and share of a mode that is scattered mostly that way can be far off.", "Tunnelling between branches is in the conductivity, and is left out of the shares of the heat and of the medians.", "The grains' walls are taken to scatter every phonon. The values by axis within one grain have the bulk crystal's tunnelling.", "An element's sites are numbered in the order in which the structure lists them.", "Wavevectors q are in the reciprocal axes of the conventional cell.", "The remaining notes are on the crystal's structure and ground state.", "The gap in r²SCAN is typically 20 to 30% too narrow, by our tests."], "structure": {"cell": {"a": 2.987, "c": 29.208}, "sites": [["Mg", "3a", 0, 0, 0], ["Mg", "6c", 0, 0, 0.2503], ["Zn", "3b", 0, 0, 0.5], ["O", "6c", 0, 0, 0.1237], ["O", "6c", 0, 0, 0.3748]], "relaxed_in": "r²SCAN", "starting_structure": "a calculated one from the Materials Project"}, "values": {"conductivity_W_per_m_K": 6.5, "conductivity_by_axis_W_per_m_K": {"a": 7.4, "b": 7.4, "c": 4.5}, "isotopically_pure_conductivity_W_per_m_K": 6.6, "conductivity_in_100_nm_grains_W_per_m_K": 5.5, "conductivity_by_axis_within_one_100_nm_grain_W_per_m_K": {"a": 6.7, "b": 6.7, "c": 3.1}, "frequency_below_which_heat_is_carried_in_100_nm_grains_cm-1": {"50%": 236, "90%": 439}, "percent_of_heat_by_the_lowest_three_branches_in_100_nm_grains": 36, "lattice_thermal_diffusivity_mm2_per_s": 1.6, "isochoric_heat_capacity_MJ_per_m3_K": 4.1, "heat_carriers": {"median_free_path_nm": 3.8, "median_speed_km_per_s": 4.0, "median_lifetime_ps": 0.96, "percent_of_heat_capacity_that_carries_half_the_heat": 3.0}, "frequency_below_which_heat_is_carried_cm-1": {"50%": 177, "90%": 421}, "percent_of_heat_by_frequency_cm-1": {"0 to 50": 9, "50 to 100": 26, "100 to 150": 11, "150 to 200": 7, "200 to 250": 9, "250 to 300": 12, "300 to 350": 8, "350 to 400": 5, "400 to 450": 5, "450 to 500": 3, "over 500": 4}, "percent_of_heat_by_branch": {"1": 9, "2": 17, "3": 20, "4": 7, "5": 8, "6": 5, "7 to 24": 35}, "modes_that_carry_the_most_heat": [{"branch": 3, "at": "q = (0, 0, 1/3)", "equivalent_wavevectors": 2, "frequency_cm-1": 34, "speed_km_per_s": 8.9, "lifetime_ps": 94, "percent_of_heat": 6.4}, {"branch": 2, "at": "q = (0, 1/13, 1/3)", "equivalent_wavevectors": 6, "frequency_cm-1": 57, "speed_km_per_s": 4.9, "lifetime_ps": 16, "percent_of_heat": 2.8}, {"branch": 3, "at": "q = (1/13, 0, 0)", "equivalent_wavevectors": 6, "frequency_cm-1": 83, "speed_km_per_s": 7.5, "lifetime_ps": 5.6, "percent_of_heat": 2.7}, {"branch": 2, "at": "q = (0, 1/13, 2/3)", "equivalent_wavevectors": 6, "frequency_cm-1": 67, "speed_km_per_s": 5.0, "lifetime_ps": 18, "percent_of_heat": 2.6}, {"branch": 3, "at": "q = (1/13, 0, 1/3)", "equivalent_wavevectors": 6, "frequency_cm-1": 90, "speed_km_per_s": 7.3, "lifetime_ps": 5.1, "percent_of_heat": 2.1}, {"branch": 3, "at": "q = (0, 0, 2/3)", "equivalent_wavevectors": 2, "frequency_cm-1": 68, "speed_km_per_s": 8.7, "lifetime_ps": 22, "percent_of_heat": 1.8}, {"branch": 1, "at": "q = (0, 1/13, 1/3)", "equivalent_wavevectors": 6, "frequency_cm-1": 55, "speed_km_per_s": 5.4, "lifetime_ps": 7.8, "percent_of_heat": 1.7}, {"branch": 2, "at": "q = (1/13, 0, 0)", "equivalent_wavevectors": 6, "frequency_cm-1": 50, "speed_km_per_s": 4.9, "lifetime_ps": 7.5, "percent_of_heat": 1.5}], "heat_capacity_weighted_anharmonic_linewidth_percent_of_frequency": 3.9, "cubic_forces_at_classical_thermal_displacements_percent_of_harmonic": 20, "four_phonon_percent_of_heat_carrying_phonons_scattering": 18, "tunnelling_percent_of_conductivity": 13}, "ground_state": {"method": "r²SCAN", "program": "dft", "energy_above_hull_meV_per_atom": 26, "magnetic_order": "none"}, "notes_on_the_results": {"notes": ["The conductivity would be 23% higher without four-phonon scattering, and 1% lower in the relaxation-time approximation.", "Our own correction for the longest sound waves, which phono3py's mesh samples poorly, gives 2% of the conductivity.", "Tunnelling isn't calculated again for the mean values without four-phonon scattering, with one isotope of each element and in grains, but is held at 0.86 W/(m K).", "By the fitted force constants, the lowest optical mode at Γ is 126 cm⁻¹, moving the atoms mostly perpendicular to c, with 62% of its kinetic energy on Zn, 24% on Mg (16% on Mg1) and 14% on O (14% on O2); and the lowest mode of the waves that double the cell, at q = (0, 0, 3/2), is 74 cm⁻¹, moving the atoms mostly perpendicular to c, with 71% of its kinetic energy on Zn, 16% on O (14% on O1) and 13% on Mg (13% on Mg2).", "A separate calculation of its harmonic spectrum, by frozen waves, found no imaginary mode at its own wavevectors."]}, "run_times": {"this_property": ["Drawing of randomly displaced supercells: 1 s on 4 vCPUs (Intel Xeon).", "r²SCAN single point, 110 runs: from 7 s (24 atoms, 18 k-points) to 20 s (40 atoms, 12 k-points) on 4 vCPUs (AMD EPYC), summing to 22 min.", "r²SCAN single point, 2 runs (40 atoms, 24 k-points): 11 to 13 s each on 16 vCPUs (AMD EPYC).", "r²SCAN DFPT permittivity and Born charges with their ground state (8 atoms, 128 k-points, further k-points of its own for the field's response): 13 s on 4 vCPUs (AMD EPYC).", "phono3py and FourPhonon, phonon Boltzmann transport with three-phonon scattering and randomly sampled four-phonon processes, after a fit of force constants to given forces (8 atoms, 1,521 three-phonon q-points): 2.2 min on 16 vCPUs (Intel Xeon).", "Together these used 2.2 vCPU-hours."]}}